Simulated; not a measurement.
{"material": "amorphous SiO₂/largely crystalline HfO₂ with an oxide layer of 75% Ga and 25% La", "family": "dipole layers between amorphous silica and largely crystalline hafnia", "design": {"dopant": "Ga", "codopant": "La", "share": 25}, "added_cations_1e14_per_cm2": {"Ga": 5.44, "La": 1.81}, "method": "Learned potentials made this structure. NEP89 quenched the two films, and PET-MAD relaxed them, and then, with every mass set to 25 u, melted the middle of the stack at 5000 K, held it at 3200 K for 4.5 ps, cooled it to 1400 K in 9 ps and then to 100 K, and relaxed it. r²SCAN at 500 eV (PAW, Γ point, dipole correction) then relaxed it for up to 12 steps, towards 0.12 eV/Å. Atoms tagged 0 stayed where the potentials put them, and those tagged 2 moved as one body. The undoped stacks' and crystalline oxides' values were calculated beforehand in the DFT code, with the same PAW files. A threshold shift is the vacuum step of a blank, which is the same stack with a layer of HfO₂, less this stack's.", "check_against_measurements": "This method missed its check: for six elements, differences between mean shifts were 0.32 V off, where 0.25 was allowed and predicting no change gives 0.44. That supports a large change's direction, and not its size. The other quantities are unchecked. No measured shift was compared for Ga.", "limits": "There is no silicon channel, gate metal or fixed charge, and the layer was put at the interface by hand. The potentials have no explicit long-range electrostatics. PET-MAD's energies favour large dipoles more than r²SCAN's do, so it probably exaggerates differences between layers. The slab's free faces can set its gap. The melt's height is fixed by an assumed volume for each oxide, which the added thickness mostly repeats.", "note": "This is one small glass. Its step scatters from glass to glass by 0.6 to 1.2 V, depending on the layer, so only the mean of many is a prediction. A state's shares are as the DFT code divides it among the atoms, and another division would give other shares.", "zero_of_the_shifts": "The blank only adds HfO₂ to HfO₂, which should shift nothing, yet its vacuum step lies 0.26 ± 0.05 V from that of the stack with no layer, for an unknown cause. So the zero of these shifts is unsure by about that much, and those from the blank were mostly more negative than the measured ones. This layer's mean shift is negative from the blank and positive from the stack with no layer, so the calculation doesn't show which way it moves a threshold.", "threshold_shift_of_all_cells_V": {"mean": -0.151, "standard_error": 0.07, "cells": 128, "mean_from_the_stack_with_no_layer": 0.114}, "r2SCAN": {"vacuum_step_hafnia_less_silica_eV": -0.287, "slab_gap_eV": 3.673, "highest_filled_state_shares": {"O": 0.94, "Si": 0.0, "Hf": 0.05, "Ga": 0.01, "La": 0.0}, "lowest_empty_state_shares": {"O": 0.41, "Si": 0.08, "Hf": 0.05, "Ga": 0.1, "La": 0.36}, "threshold_shift_V": -0.729, "largest_force_left_eV_per_angstrom": 0.111, "dopants": {"Ga": {"effective_coordination_number": 4.13, "oxygen_bond_angstrom": 1.887, "share_of_its_oxygens_on_Si": 0.48, "share_of_its_oxygens_on_Hf": 0.65}, "La": {"effective_coordination_number": 4.17, "oxygen_bond_angstrom": 2.36, "share_of_its_oxygens_on_Si": 0.5, "share_of_its_oxygens_on_Hf": 0.6}}, "Si_O_Si_bridges": 39, "oxygens_on_one_Si": 18, "O_O_bonds": 0}, "structure_from_the_learned_potentials": {"cell_angstrom": [10.5, 10.5, 29.0], "elements": "O Si O O O Si Si Si Si O O Si O O O O Si O O O O O O Si O Si O O O O O Si O O O O Si O O Si O O Si O Si Si O O O Si Si Si Si O Si Si O Si O O O Si Si O O O O O O O O O O Hf O O O Hf Hf Hf O O O Hf O O O O Hf Hf Hf Hf O Hf Hf O O O O O Hf Hf O O O Hf Hf Hf O O O O O O O Hf O O O O O O O Hf O O Hf Hf Hf O O Hf O O O O Hf O O O O O O Hf O O O Ga Ga O O Ga O La La O O O O O Ga Ga Ga O", "tags": "10011101111111000001100011010111011110101011100001010001110100000111000122221112212121111111212211222121222122221112111221121212211122112211221211111111111111111111", "positions_angstrom": [[4.607, 5.871, 10.305], [4.524, 10.298, 5.93], [1.972, 4.996, 6.476], [3.175, 0.205, 9.668], [4.587, 7.694, 16.15], [1.417, 3.655, 11.457], [3.104, 3.962, 7.046], [3.56, 6.938, 17.112], [3.675, 5.802, 11.742], [0.907, 8.178, 10.715], [3.11, 7.297, 11.972], [3.232, 0.158, 13.384], [2.01, 2.635, 10.328], [7.841, 4.603, 11.045], [4.598, 0.019, 7.568], [3.506, 0.895, 5.266], [0.924, 6.164, 6.941], [7.426, 4.479, 6.323], [9.435, 8.549, 8.64], [6.392, 8.502, 14.65], [8.647, 0.19, 9.904], [1.912, 10.171, 6.871], [0.801, 6.593, 8.51], [9.848, 1.529, 6.274], [3.525, 7.756, 18.516], [1.653, 8.024, 12.217], [3.828, 8.836, 5.705], [8.853, 2.151, 11.464], [4.62, 3.964, 6.379], [3.894, 5.441, 17.744], [2.379, 4.933, 11.423], [10.433, 7.528, 9.543], [3.237, 8.404, 8.224], [9.187, 4.23, 13.23], [3.059, 1.052, 11.996], [4.674, 5.16, 12.782], [2.159, 1.06, 10.624], [7.57, 10.186, 7.523], [8.56, 6.558, 19.134], [2.565, 8.672, 6.75], [0.626, 0.562, 10.666], [9.697, 3.078, 6.68], [9.073, 3.738, 11.669], [6.147, 7.646, 12.14], [6.979, 7.545, 13.5], [2.15, 1.126, 6.149], [9.974, 0.565, 7.587], [9.91, 5.659, 6.557], [6.497, 2.114, 6.91], [4.693, 4.392, 9.429], [7.138, 0.727, 6.339], [9.57, 0.669, 11.194], [8.919, 4.444, 7.028], [8.658, 4.427, 8.647], [4.135, 9.626, 8.852], [8.201, 5.559, 9.75], [5.285, 9.107, 9.84], [5.72, 8.846, 16.08], [6.092, 4.233, 8.525], [4.883, 10.496, 13.298], [2.488, 2.455, 7.045], [8.942, 10.105, 8.405], [6.124, 3.7, 6.982], [1.508, 7.546, 6.267], [8.492, 1.073, 5.494], [7.045, 6.59, 9.328], [2.151, 9.406, 13.022], [9.409, 6.522, 10.279], [3.309, 4.565, 8.511], [6.03, 0.002, 5.394], [0.724, 1.404, 5.417], [4.763, 3.149, 10.424], [3.527, 2.686, 21.916], [5.277, 3.803, 22.197], [0.03, 5.213, 21.715], [5.27, 5.174, 23.666], [5.268, 9.271, 20.052], [8.154, 1.989, 16.572], [0.2, 6.627, 19.947], [7.03, 1.22, 23.306], [7.027, 10.463, 21.725], [8.424, 9.302, 19.864], [1.776, 10.423, 23.678], [5.93, 4.3, 14.04], [7.024, 7.937, 21.908], [0.203, 4.926, 15.182], [1.727, 9.193, 20.061], [4.667, 4.641, 15.379], [6.681, 0.165, 19.688], [3.675, 2.322, 19.5], [3.911, 5.902, 19.759], [0.419, 6.146, 16.792], [3.515, 5.214, 21.715], [9.522, 6.295, 13.97], [8.78, 3.801, 22.2], [8.774, 5.176, 23.667], [7.657, 0.422, 15.171], [4.883, 4.034, 19.976], [8.782, 10.424, 23.677], [5.277, 10.424, 23.68], [5.274, 9.054, 22.207], [7.113, 5.189, 19.498], [3.524, 10.462, 21.723], [5.329, 1.49, 20.114], [0.029, 2.686, 21.918], [3.52, 6.465, 23.301], [1.777, 3.804, 22.204], [10.397, 3.189, 19.154], [0.029, 10.464, 21.719], [0.023, 7.938, 21.91], [5.281, 2.366, 23.726], [1.769, 7.617, 23.73], [9.506, 7.184, 15.8], [2.02, 6.495, 20.241], [1.742, 10.209, 16.63], [3.528, 1.217, 23.306], [6.462, 2.734, 15.656], [8.545, 7.943, 13.33], [3.935, 2.48, 17.444], [1.78, 2.366, 23.734], [5.275, 7.614, 23.728], [8.743, 3.865, 20.116], [6.623, 4.359, 17.815], [7.022, 6.467, 23.296], [9.46, 3.216, 17.433], [7.02, 5.212, 21.711], [0.816, 10.057, 18.335], [8.775, 9.054, 22.203], [0.029, 1.215, 23.307], [0.427, 5.167, 18.539], [7.415, 1.086, 18.129], [8.548, 8.396, 18.123], [7.031, 2.687, 21.913], [8.77, 7.616, 23.727], [0.151, 7.82, 18.276], [1.916, 3.372, 20.012], [1.773, 9.054, 22.204], [3.522, 7.937, 21.916], [3.147, 0.43, 18.629], [9.829, 1.867, 15.129], [1.774, 5.174, 23.677], [8.778, 2.367, 23.733], [0.282, 1.291, 18.987], [0.023, 6.468, 23.3], [1.222, 3.018, 12.925], [6.018, 2.4, 13.185], [9.557, 9.889, 17.22], [5.069, 3.908, 16.984], [3.511, 9.347, 19.543], [0.646, 7.176, 13.167], [5.049, 10.375, 16.077], [5.999, 1.029, 14.639], [7.226, 5.961, 14.013], [9.761, 9.992, 14.744], [5.577, 1.295, 11.329], [10.455, 4.129, 10.931], [2.151, 6.837, 16.347], [5.719, 6.565, 19.807], [2.945, 1.001, 14.708], [6.762, 8.694, 17.308], [0.061, 3.272, 14.317], [5.888, 7.444, 10.388], [3.316, 0.703, 16.568], [9.444, 10.373, 12.535]]}, "structure_after_r2SCAN": {"cell_angstrom": [10.5, 10.5, 29.0], "elements": "O Si O O O Si Si Si Si O O Si O O O O Si O O O O O O Si O Si O O O O O Si O O O O Si O O Si O O Si O Si Si O O O Si Si Si Si O Si Si O Si O O O Si Si O O O O O O O O O O Hf O O O Hf Hf Hf O O O Hf O O O O Hf Hf Hf Hf O Hf Hf O O O O O Hf Hf O O O Hf Hf Hf O O O O O O O Hf O O O O O O O Hf O O Hf Hf Hf O O Hf O O O O Hf O O O O O O Hf O O O Ga Ga O O Ga O La La O O O O O Ga Ga Ga O", "tags": "10011101111111000001100011010111011110101011100001010001110100000111000122221112212121111111212211222121222122221112111221121212211122112211221211111111111111111111", "positions_angstrom": [[4.57, 5.82, 10.308], [4.524, 10.298, 5.93], [1.972, 4.996, 6.476], [3.155, 0.197, 9.62], [4.447, 7.33, 16.097], [1.355, 3.554, 11.445], [3.104, 3.962, 7.046], [3.34, 6.569, 16.968], [3.651, 5.683, 11.755], [0.883, 8.087, 10.729], [3.036, 7.15, 12.028], [3.106, 0.009, 13.326], [1.915, 2.556, 10.279], [7.814, 4.558, 11.018], [4.598, 0.019, 7.568], [3.506, 0.895, 5.266], [0.924, 6.164, 6.941], [7.426, 4.479, 6.323], [9.435, 8.549, 8.64], [6.276, 8.227, 14.692], [8.567, 0.146, 9.881], [1.912, 10.171, 6.871], [0.801, 6.593, 8.51], [9.848, 1.529, 6.274], [3.258, 7.318, 18.4], [1.564, 7.859, 12.238], [3.828, 8.836, 5.705], [8.863, 2.071, 11.377], [4.62, 3.964, 6.379], [3.602, 5.034, 17.544], [2.376, 4.78, 11.46], [10.406, 7.502, 9.541], [3.237, 8.404, 8.224], [9.036, 4.0, 13.222], [2.935, 0.912, 11.956], [4.708, 5.015, 12.714], [2.08, 0.985, 10.57], [7.57, 10.186, 7.523], [8.33, 6.087, 18.908], [2.565, 8.672, 6.75], [0.565, 0.445, 10.549], [9.697, 3.078, 6.68], [9.021, 3.647, 11.629], [6.087, 7.546, 12.142], [6.897, 7.349, 13.506], [2.15, 1.126, 6.149], [9.974, 0.565, 7.587], [9.91, 5.659, 6.557], [6.497, 2.114, 6.91], [4.684, 4.357, 9.423], [7.138, 0.727, 6.339], [9.533, 0.578, 11.148], [8.919, 4.444, 7.028], [8.658, 4.427, 8.647], [4.135, 9.626, 8.852], [8.162, 5.54, 9.745], [5.262, 9.085, 9.855], [5.508, 8.554, 16.072], [6.092, 4.233, 8.525], [4.754, 10.328, 13.236], [2.488, 2.455, 7.045], [8.942, 10.105, 8.405], [6.124, 3.7, 6.982], [1.508, 7.546, 6.267], [8.492, 1.073, 5.494], [7.004, 6.568, 9.321], [2.033, 9.259, 13.012], [9.367, 6.503, 10.256], [3.309, 4.565, 8.511], [6.03, 0.002, 5.394], [0.724, 1.404, 5.417], [4.716, 3.073, 10.355], [3.272, 2.176, 21.71], [5.022, 3.292, 21.991], [-0.224, 4.703, 21.509], [5.016, 4.663, 23.46], [5.016, 8.774, 19.872], [7.971, 1.633, 16.458], [-0.046, 6.177, 19.829], [6.775, 0.71, 23.1], [6.773, 9.953, 21.519], [8.229, 8.795, 19.661], [1.521, 9.913, 23.472], [5.864, 4.042, 13.976], [6.77, 7.427, 21.702], [0.146, 4.657, 15.056], [1.481, 8.776, 19.879], [4.472, 4.274, 15.199], [6.474, -0.38, 19.438], [3.447, 1.849, 19.351], [3.631, 5.439, 19.587], [0.271, 5.76, 16.726], [3.261, 4.703, 21.509], [9.391, 6.041, 13.946], [8.526, 3.291, 21.994], [8.519, 4.666, 23.461], [7.539, 0.125, 15.048], [4.612, 3.538, 19.756], [8.528, 9.914, 23.471], [5.023, 9.914, 23.474], [5.02, 8.544, 22.001], [6.879, 4.749, 19.311], [3.269, 9.952, 21.517], [5.094, 0.942, 19.853], [-0.225, 2.176, 21.712], [3.266, 5.954, 23.095], [1.523, 3.294, 21.998], [10.162, 2.766, 18.97], [-0.226, 9.954, 21.513], [-0.231, 7.428, 21.704], [5.026, 1.856, 23.52], [1.515, 7.107, 23.524], [9.242, 6.744, 15.824], [1.763, 6.081, 20.145], [1.461, 9.86, 16.374], [3.274, 0.707, 23.1], [6.252, 2.368, 15.563], [8.464, 7.75, 13.37], [3.664, 2.091, 17.293], [1.525, 1.856, 23.528], [5.02, 7.104, 23.522], [8.482, 3.398, 19.911], [6.336, 4.024, 17.608], [6.768, 5.957, 23.09], [9.262, 2.931, 17.238], [6.765, 4.702, 21.505], [0.617, 9.632, 18.149], [8.521, 8.544, 21.997], [-0.225, 0.705, 23.101], [0.266, 4.731, 18.418], [7.309, 0.774, 18.056], [8.362, 7.918, 17.902], [6.777, 2.177, 21.707], [8.516, 7.106, 23.521], [-0.042, 7.39, 18.162], [1.672, 2.906, 19.832], [1.518, 8.544, 21.998], [3.268, 7.427, 21.71], [2.854, -0.029, 18.421], [9.725, 1.57, 15.02], [1.519, 4.664, 23.471], [8.524, 1.857, 23.527], [0.03, 0.868, 18.73], [-0.231, 5.958, 23.094], [1.109, 2.819, 12.852], [6.01, 2.203, 13.059], [9.36, 9.432, 17.038], [4.771, 3.525, 16.823], [3.267, 8.926, 19.412], [0.528, 7.028, 13.168], [4.81, 10.047, 15.986], [5.875, 0.725, 14.561], [7.139, 5.749, 13.958], [9.804, 9.742, 14.656], [5.494, 1.163, 11.236], [10.413, 4.133, 10.962], [1.942, 6.566, 16.181], [5.439, 6.069, 19.667], [2.792, 0.847, 14.638], [6.49, 8.512, 17.37], [-0.046, 2.998, 14.262], [5.834, 7.39, 10.391], [3.066, 0.36, 16.447], [9.416, 10.233, 12.449]]}, "run_times": ["melt and quench of 2 cells with the learned potential PET-MAD, 64 runs (164 atoms): 2,254 to 5,695 s each on 4 vCPUs (AMD EPYC, Intel Xeon).", "r²SCAN relaxation, 128 runs (164 atoms): 129 to 1,368 s each on 16 vCPUs (AMD EPYC, Intel Xeon).", "HSE06 single point, 4 runs (164 atoms): 398 to 776 s each on 16 vCPUs (AMD EPYC)."]}